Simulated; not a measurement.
{"formula": "LiAg5Cl6", "space_group": "C2/m", "property": "orbital make-up of the electronic states", "method": {"name": "r²SCAN, with Löwdin's projections of the states", "program": "our DFT code", "known_error": "In our tests on 61 crystals, our DFT code and VASP agreed within 0.05 eV on a centre and 1 point on a share nine times in ten, but another choice of orbitals often changes a share by 10 to 60% of itself, and typically moves a centre by 0.1 eV, or by 0.3 for an early metal's d and 0.7 for a metal's p."}, "notes": ["Our DFT code projects the states on free atoms' orbitals, made orthogonal by Löwdin's method, and our own script averages over energy, so counts and shares are approximate.", "A shell's centre is the mean energy of the middle 80% of its filled states, over all its element's atoms, and its marks are the means around their 10% and 90% points. Its count includes its share of the bonds, so a formally empty shell has one too.", "Energies are from the valence-band top, and states are counted down to −12 eV, or −17 for Cl 3p. A shell may have gaps between its marks, so its centre is a mean and needn't be a level. Weight in a distant band can pull a mark far out, and the centre too.", "The shares of the highest filled and the lowest empty state are means over any states that are degenerate with them. Those within 0.3 eV can differ, since a flatter band nearby can outweigh that state.", "The remaining notes are on the crystal's structure and ground state.", "r²SCAN puts Cu's and Ag's filled d levels too high, so such a compound's gap is typically 1 to 2 eV too narrow, and can close."], "caution": "Some of these results are doubtful; see the notes after them.", "structure": {"cell": {"a": 6.746, "b": 11.673, "c": 6.709, "beta": 109.71}, "sites": [["Li", "2a", 0, 0, 0], ["Ag", "2d", 0, 0.5, 0.5], ["Ag", "4g", 0, 0.3333, 0], ["Ag", "4h", 0, 0.1688, 0.5], ["Cl", "4i", 0.2386, 0, 0.7632], ["Cl", "8j", 0.2412, 0.1603, 0.2458]], "relaxed_in": "r²SCAN", "starting_structure": "a calculated one from the Alexandria database"}, "values": {"filled_shells": {"Ag 4d": {"electrons_per_atom": 9.9, "centre_eV": -2.16, "lower_mark_eV": -3.9, "upper_mark_eV": -0.9}, "Cl 3p": {"electrons_per_atom": 5.6, "centre_eV": -3.32, "lower_mark_eV": -4.7, "upper_mark_eV": -0.8}}, "shares_within_0.3_eV_of_the_valence_band_top_percent": {"Ag 4d": 52, "Cl 3p": 47, "the rest": 1}, "shares_within_0.3_eV_of_the_conduction_band_bottom_percent": {"Cl 3p": 6, "the rest": 94}, "shares_of_the_highest_filled_state_percent": {"Ag 4d": 50, "Cl 3p": 50}, "shares_of_the_lowest_empty_state_percent": {"Cl 3p": 2, "the rest": 98}}, "ground_state": {"method": "r²SCAN", "program": "our DFT code", "energy_above_hull_meV_per_atom": 11, "magnetic_order": "none"}, "notes_on_the_results": {"notes": ["The rest of the states lies in shells that aren't named, such as most elements' outer s, or in no orbital, as between the atoms. At the conduction-band bottom it is so large that the named shells are a poor description. Most metals' empty p shells aren't projected on, so their neighbours' counts and shares take in part of that weight."]}, "run_times": {"this_property": ["Our DFT code, r²SCAN single point with density of states (12 atoms, 100 k-points, 900-point k-mesh for the density of states): 47 s on 16 vCPUs (Intel Xeon)."]}}